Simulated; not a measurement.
{"step": "cyclo[CH(O)CH2CH2CHCHCH2CH2CH]* → cyclo[CCH(O)CH2CH2CHCHCH2CH2]* + H*", "face": "Rh(100)", "about": "Part of a network of reactions for the thermal atomic layer deposition of Rh on itself. The slab was cut from the crystal at rev-vdW-DF2's lattice (a = 3.811 Å), and is 7.6 Å thick, with its lowest 60% of atoms held. In rev-vdW-DF2 its surface energy is 14% above that of the lowest face that was tried, (111). In rev-vdW-DF2's tests of this slab with Cl, CO and an adatom, a finer k-mesh than the energies' moved an energy of adsorption by up to 0.01 eV (0.6%), a wider cell (where the site was the same) by 0.007 eV (0.4%), and more held layers by 0.02 eV (1.1%), where the percentages are of those energies' mean size.", "method": "Plane-wave PAW DFT in our DFT code. rev-vdW-DF2 made the structures and vibrations, from starts that learned potentials proposed, and r²SCAN+rVV10, optB88-vdW and RPBE are single points on those structures. optB88-vdW is close kin to rev-vdW-DF2, so their agreement shows little, and RPBE has no dispersion, so it binds large fragments too weakly. A star marks what is adsorbed. Each fragment is alone in its cell on a clean face, where a film that grows is crowded and rough. Energies are electronic, with no zero-point energy unless they say so. The slab is Rh80, with its lowest 48 atoms held, in a cell of 1.16 nm² by 25 Å, with a dipole correction. Its k-mesh is 2×2 shifted for structures and 3×3 for energies, which are extrapolated from a Gaussian smearing of 0.2 eV. Each energy had a search for lower electronic states. rev-vdW-DF2's also tested for a magnet, and the other methods have spin only where it found one. Wavenumbers are with the slab held still, so by the reduced mass the stretch of a bond to one of its atoms is too low, by up to about half where that atom is much the lighter. Reactants and products are each at their lowest found, and apart, from runs that aren't among those timed here. Atoms count as bonded within 1.22 times the sum of their covalent radii plus 0.1 Å, and hollows of different stacking aren't told apart.", "search": "The learned potential PET-MAD began 18 scans and 40 guesses with the bonds half made, and refined the lowest, which it also tried at 24 other places. Another learned potential climbed from 32 copies of the lowest tops. DFT tried 2 of the lowest paths, and a lower one may exist. Moves between sites and conformers are taken to be faster than the step. One calculator jumped between all these structures, which is the likely cause of any warning on its trajectory's energy.", "known_errors": ["Against 15 barriers of small molecules on Ru, Rh, Ir and NiAl, derived from measurements (three are those of functionals that match molecular beams, one of them RPBE), the mean absolute error was 0.41 eV (46% of the mean size) in rev-vdW-DF2, 0.50 (55%) in r²SCAN+rVV10, 0.35 (39%) in optB88-vdW and 0.16 (18%) in RPBE. On average rev-vdW-DF2 put the 7 from the gas 0.56 eV (77%) too low, the 5 splittings on the surface 0.29 eV (31%) too low and the 3 recombinations 0.28 eV (22%) too high. In rev-vdW-DF2, 29 differences between them of over 0.2 eV (0.87 on average) were 58% off, and 86% had the right sign. So rev-vdW-DF2 missed our pass mark (0.2 eV and 25%, with differences under 50% off and 85% right in sign). RPBE met it. Trends between faces are barely tested. No measured case had a halogen, a precursor or a large ligand, or was on Mo or a silicide.", "A random 162 steps were searched again on PET-MAD alone, about three times as hard and from another seed. In rev-vdW-DF2 its top was over 0.1 eV lower (about 14% of a typical barrier) in 24, and that much higher in 11. Only 10 of the lower ones were converged saddles that lead to the products, and those were at most 0.5 eV lower.", "As a test of the program alone, VASP made r²SCAN+rVV10 single points on the same structures for 1099 steps of smaller fragments without spin. Its barriers differed from our DFT code's by a mean 0.004 eV (0.6% of their mean size), and by at most 0.03."], "outcome": "The top is a saddle that was converged on DFT's forces, with a negative curvature along its mode. DFT relaxations from its two sides gave the structures before and after it. Those could stop at 0.05 eV/Å, so either may be a shelf and no true minimum.", "top_above_the_reactants_eV": {"rev-vdW-DF2": 0.07, "r²SCAN+rVV10": 0.07, "optB88-vdW": 0.1, "RPBE": 0.12, "range": "0.05 eV, of values near zero (0.03 eV without RPBE)"}, "reaction_energy_eV": {"rev-vdW-DF2": -0.66, "r²SCAN+rVV10": -0.72, "optB88-vdW": -0.65, "RPBE": -0.57, "range": "0.15 eV, 23% of their mean size (0.07 eV without RPBE)", "signs": "agree"}, "rates": {"about": "By transition-state theory, at kT/h over the highest in free energy of the top and the two sides, with no tunnelling, diffusion or count of equivalent paths. Where two fragments meet, a constant is per site, and is to be multiplied by both coverages. The adsorbate's atoms vibrate harmonically on a rigid slab, with imaginary modes and those under 50 cm⁻¹ raised to that, which understates the entropy of what is loosely bound.", "°C": [200, 300, 400], "forward": {"rev-vdW-DF2_zero_point_change_to_the_top_eV": -0.09, "rev-vdW-DF2_prefactor_over_the_top_at_300_°C_per_s": "8.4e+12", "log10_rate_constant_per_s": {"rev-vdW-DF2": [13.0, 13.1, 13.1], "r²SCAN+rVV10": [13.0, 13.1, 13.1], "optB88-vdW": [12.8, 12.9, 12.9], "RPBE": [12.6, 12.7, 12.8], "range": [0.4, 0.4, 0.3], "range_without_RPBE": [0.2, 0.2, 0.2]}}, "backward": {"rev-vdW-DF2_zero_point_change_to_the_top_eV": 0.01, "rev-vdW-DF2_prefactor_over_the_top_at_300_°C_per_s": "6.7e+12", "log10_rate_constant_per_s": {"rev-vdW-DF2": [4.8, 6.3, 7.3], "r²SCAN+rVV10": [4.2, 5.8, 6.9], "optB88-vdW": [4.8, 6.2, 7.2], "RPBE": [5.3, 6.7, 7.6], "range": [1.1, 0.9, 0.7], "range_without_RPBE": [0.6, 0.5, 0.4]}}}, "in_rev-vdW-DF2": {"apart": {"cyclo[CH(O)CH2CH2CHCHCH2CH2CH]*": "O to 2 Rh; C to 2 Rh (×2); H to 1 Rh (×2); C to 1 Rh", "H*": "H to 2 Rh", "cyclo[CCH(O)CH2CH2CHCHCH2CH2]*": "O to 2 Rh; C to 2 Rh (×2); C to 1 Rh; H to 1 Rh"}, "along_the_path": {"before": {"eV_against_the_top_on_the_structures_mesh": -0.07, "parting_C4–H5_Å": 1.21, "bonded": "O to 2 Rh; C to 2 Rh (×2); H to 1 Rh (×2); C to 1 Rh"}, "top": {"eV_against_the_top_on_the_structures_mesh": 0.0, "parting_C4–H5_Å": 1.48, "bonded": "O to 2 Rh; C to 2 Rh (×2); H to 1 Rh (×2); C to 1 Rh"}, "after": {"eV_against_the_top_on_the_structures_mesh": -0.71, "parting_C4–H5_Å": 2.6, "bonded": "O to 2 Rh; C to 2 Rh (×2); H to 2 Rh; C to 1 Rh; H to 1 Rh"}}, "at_the_top": {"bonds_to_the_slab_Å": {"O1–Rh(s)": [2.07, 2.09], "C4–Rh(s)": [2.11, 2.12], "H5–Rh(s)": [1.63], "C12–Rh(s)": [2.18], "C14–Rh(s)": [2.14, 2.41], "H15–Rh(s)": [1.86]}, "own_bonds_Å": {"O1–C2": 1.42, "C2–C4": 1.53, "C4–C6": 1.54, "C6–C9": 1.53, "C9–C12": 1.52, "C12–C14": 1.44, "C14–H15": 1.16, "C14–C16": 1.52, "C2–C19": 1.54, "C16–C19": 1.53}, "bader_charge_e": -0.66, "bader_charges_e": {"O1": -0.95, "C2": 0.5, "C4": -0.19, "C6": 0.04, "C9": 0.05, "C12": -0.11, "C14": -0.15, "C16": 0.04, "C19": 0.04}, "work_function_eV": {"clean": 5.37, "with_it": 4.25}, "d_band_centre_of_the_bonded_atoms_when_clean_eV": -1.69, "largest_move_of_a_slab_atom_Å": 0.43, "wavenumbers_cm-1": "688i 90 111 121 189 201 234 264 289 304 351 367 418 449 476 501 580 596 648 687 743 770 824 837 862 877 911 951 974 1009 1025 1031 1091 1098 1167 1177 1186 1207 1243 1253 1267 1276 1279 1304 1315 1333 1377 1399 1405 1417 1444 1883 2281 2768 2816 2832 2856 2890 2906 2926 2952 2980 2989", "structure_Å": "O1 0.00 0.00 1.59; C2 -0.06 -1.09 2.51; H3 -0.95 -0.88 3.15; C4 -0.28 -2.43 1.82; H5 -1.72 -2.18 1.58; C6 -0.43 -3.59 2.82; H7 -1.00 -3.27 3.71; H8 -1.03 -4.39 2.34; C9 0.94 -4.19 3.20; H10 1.29 -3.80 4.17; H11 0.84 -5.28 3.32; C12 1.99 -3.91 2.14; H13 2.63 -4.79 1.90; C14 2.68 -2.65 2.02; H15 3.82 -2.83 1.88; C16 2.53 -1.43 2.91; H17 3.22 -1.54 3.77; H18 2.92 -0.57 2.33; C19 1.14 -1.08 3.47; H20 1.20 -0.06 3.89; H21 0.89 -1.74 4.31; Rh(s) -1.42 0.06 0.06; Rh(s) 1.39 0.01 0.06; Rh(s) -1.42 -2.69 0.06; Rh(s) 1.27 -2.78 0.42; Rh(s) 4.05 -2.67 0.04"}}, "run_times": ["a search for a fragment's poses with the learned potential PET-MAD (101 atoms): 668 s on 16 vCPUs (AMD EPYC).", "a search for a step's saddles with the learned potential PET-MAD (101 atoms): 1,183 s on 16 vCPUs (Intel Xeon).", "rev-vdW-DF2 search for a saddle and its ends in our DFT code, with the learned potential PET-MAD choosing the steps (101 atoms): 1,392 s on 16 vCPUs (Intel Xeon).", "rev-vdW-DF2 relaxation of a slab in our DFT code (80 atoms): 67 s on 16 vCPUs (Intel Xeon).", "rev-vdW-DF2 single point on a slab in our DFT code, with a search for lower electronic states, 3 runs (80 to 101 atoms): 36 to 784 s each on 16 vCPUs (AMD EPYC, Intel Xeon).", "r²SCAN+rVV10 single point on a slab in our DFT code, with a search for lower electronic states, 2 runs (80 to 101 atoms): 157 to 473 s each on 16 vCPUs (AMD EPYC, Intel Xeon).", "optB88-vdW single point on a slab in our DFT code, with a search for lower electronic states, 2 runs (80 to 101 atoms): 119 to 129 s each on 16 vCPUs (Intel Xeon).", "RPBE single point on a slab in our DFT code, with a search for lower electronic states, 2 runs (80 to 101 atoms): 54 to 153 s each on 16 vCPUs (AMD EPYC, Intel Xeon).", "searches for saddles and their ends with a learned potential, and not DFT (101 atoms): 16 s on one shared H100.", "rev-vdW-DF2 force constants of an adsorbate by finite differences in our DFT code, 4 runs (101 atoms): 924 to 2,614 s each on 16 vCPUs (AMD EPYC, Intel Xeon)."]}